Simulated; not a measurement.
{"formula": "CuScOSe", "space_group": "P4/nmm", "property": "surface energy and band edges", "of": {"face": "(1 0 1)", "termination": "Sc, with CuO at 0.39 Å beneath it as cut"}, "method": {"name": "r²SCAN on a slab, with HSE06 for the band edges that are marked so", "program": "dft", "known_error": "In our tests on ten faces, ionisation energies were on average 0.4 eV off in HSE06 and 0.8 in r²SCAN, and up to 1.1 and 1.7 too low (MgO), and seven faces' affinities 0.3 and 0.4 eV off on average, and up to 0.9 and 1.2; the surface energy is untested."}, "notes": ["The band edges are the crystal's own, and leave out the face's states in the gap.", "The cut breaks 11.5 Sc–Se (3.09 Å), 5.7 Cu–Se (2.50 Å) and 5.7 Sc–O (2.09 Å) bonds per nm², besides 5.7 Cu–Cu (2.60 Å) contacts, for the two new faces together.", "The slab is bare and stoichiometric. A learned potential (PET-OMat) chose its cut and starting positions, from which r²SCAN relaxed it, with its middle held. A reconstruction may have been missed.", "The remaining notes are on the crystal's structure and ground state.", "r²SCAN puts Cu's and Ag's filled d levels too high, so such a compound's gap is typically 0.6 to 1.1 eV too narrow, and can close."], "structure": {"origin_choice": 2, "cell": {"a": 3.68, "c": 8.712}, "sites": [["Cu", "2a", 0.75, 0.25, 0], ["Sc", "2c", 0.25, 0.25, 0.3852], ["O", "2b", 0.75, 0.25, 0.5], ["Se", "2c", 0.25, 0.25, 0.8054]], "relaxed_in": "r²SCAN", "starting_structure": "a calculated one from the Open Quantum Materials Database", "slab": {"atoms": 48, "thickness_A": 20.3, "surface_cell": {"a": 3.68, "b": 9.46, "gamma": 90.0}}}, "values": {"surface_energy_J_per_m2": 0.81, "ionisation_energy_eV": 3.8, "electron_affinity_eV": 2.29, "ionisation_energy_hse06_eV": 4.24, "electron_affinity_hse06_eV": 1.95, "gap_at_face_eV": 1.15, "filled_surface_states_above_valence_top_eV": 0.36, "tensile_surface_stress_averaged_over_directions_N_per_m": 0.4, "outer_atoms_move_out_from_slab_middle_A": {"Sc": -0.25}}, "ground_state": {"method": "r²SCAN", "program": "dft", "energy_above_hull_meV_per_atom": 61, "magnetic_order": "none"}, "notes_on_the_results": {"notes": ["Another cut of this face gives 0.83 J/m²."]}, "run_times": {"this_property": ["The learned potential PET-OMat, first guess at the structure, which DFT may not use (8 atoms): 9 s on 4 vCPUs (AMD EPYC).", "The learned potential PET-OMat, screening and relaxations of candidate slabs, 3 runs (at most 128 atoms): from 46 s (1 face) to 5.2 min (12 faces) on 16 vCPUs, summing to 7.9 min.", "r²SCAN relaxation in a fixed cell, 8 runs (cell with vacuum): from 12 s (32 atoms, 10 k-points, 6 steps) to 60 s (48 atoms, 18 k-points, 7 steps) on 16 vCPUs, summing to 3.6 min.", "r²SCAN single point, 10 runs: from 15 s (8 atoms, 108 k-points) to 76 s (32 atoms, 12 k-points, cell with vacuum) on 4 vCPUs (Intel Xeon), summing to 7.2 min.", "r²SCAN single point, 7 runs (cell with vacuum): from 10 s (32 atoms, 36 k-points) to 48 s (48 atoms, 18 k-points) on 16 vCPUs, summing to 3.3 min.", "r²SCAN single point with band energies, 4 runs (48 atoms, cell with vacuum): from 29 s to 88 s (both of those: 24 k-points, bands at 21 k-points) on 16 vCPUs, summing to 4.0 min.", "r²SCAN single point with band energies, 2 runs (8 atoms, bands at 1 k-point): 9 s (72 k-points) and 9 s (64 k-points) on 4 vCPUs (Intel Xeon).", "HSE06 single point with band energies (8 atoms, 72 k-points, bands at 3 k-points): 16 s on 16 vCPUs (Intel Xeon).", "HSE06 single point, 4 runs (32 atoms, cell with vacuum): from 1.9 min (10 k-points) to 3.7 min (16 k-points) on 16 vCPUs (Intel Xeon), summing to 11 min.", "Together these used 8.4 vCPU-hours.", "These runs were for 4 cuts of its faces together."]}}